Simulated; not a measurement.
{"formula": "Cu2GeTe3", "space_group": "Imm2", "property": "vacancy", "of": {"defect": "Te vacancy", "site": ["Te", "2b", 0, 0.5, 0.2434], "charge": 0}, "method": {"name": "r²SCAN+rVV10 supercell, relaxed in a fixed cell", "program": "dft", "known_error": "In 25 pure metals the vacancy's energy was 0.3 eV from the measured one on average and up to 1.1 eV off; no alloy or metallic compound was checked, and of magnetic compounds only two oxides, whose O vacancies were 0.3 and 0.9 eV too high."}, "notes": ["It is in a supercell of 48 atoms that repeats every 10.4 Å.", "In the compound the chemical potential of Te is at most its element's, and wherever it is lower, the vacancy costs less by as much.", "An element's sites are numbered in the order in which the structure lists them.", "The values leave out spin–orbit coupling.", "The remaining notes are on the crystal's structure and ground state.", "r²SCAN+rVV10 puts Cu's and Ag's filled d levels too high, so such a compound's gap is typically 0.6 to 1.1 eV too narrow, and can close."], "values": {"formation_energy_with_its_atom_put_in_its_element_eV": 1.54, "the_same_with_no_atom_moved_eV": 2.56, "element_as": "trigonal Te (space group P3_121)", "change_of_net_moment_muB": 0.0}, "structure": {"cell": {"a": 4.272, "b": 12.591, "c": 5.883}, "sites": [["Cu", "4d", 0, 0.3326, 0], ["Ge", "2a", 0, 0, 0.0245], ["Te", "2b", 0, 0.5, 0.2434], ["Te", "4d", 0, 0.1729, 0.2673]], "relaxed_in": "r²SCAN+rVV10", "starting_structure": "a calculated one from the Materials Project"}, "ground_state": {"method": "r²SCAN+rVV10", "program": "dft", "energy_above_hull_meV_per_atom": 15, "magnetic_order": "none"}, "notes_on_the_results": {"notes": ["Of the sites that DFT relaxed, the cheapest is Te1.", "Relaxing moves the nearest atoms: 2 Cu by 0.47 Å outwards on average; 2 Ge by 0.52 Å inwards on average. The only distance that shortens by 0.4 Å or more, to under 3.6 Å, is Ge–Ge, from 4.27 to 3.49 Å.", "A learned potential (PET-OMat) gave DFT its first guesses. It also pushed the atoms around this vacancy to look for other minima, and the lowest that it reached in that way led DFT to a higher form. From the undistorted crystal, DFT reached the same energy. Also relaxed: Te2, 0.31 eV higher (its largest move is Cu's 0.51 Å); Te1 from a pushed guess, 0.37 eV higher (its largest move is Cu's 1.63 Å and its shortest new contact is Cu–Ge at 2.47 Å). That comparison is only on the relaxation's coarser k-points."]}, "run_times": {"this_property": ["The learned potential PET-OMat, relaxations of a supercell with a vacancy (47 atoms, 2 defect positions): 29 s on 16 vCPUs (Intel Xeon).", "r²SCAN+rVV10 relaxation in a fixed cell, 7 runs (16 k-points): from 56 s (47 atoms, 6 steps) to 2.5 min (47 atoms, 10 steps) on 16 vCPUs (AMD EPYC), summing to 10 min.", "r²SCAN+rVV10 single point, 15 runs (47 atoms): from 33 s (16 k-points) to 2.0 min (128 k-points) on 16 vCPUs (AMD EPYC), summing to 20 min.", "r²SCAN+rVV10 single point, 2 runs (6 atoms): 12 s (128 k-points) and 24 s (1,024 k-points) on 4 vCPUs (Intel Xeon).", "Together these used 8.2 vCPU-hours.", "Its runs, timed or not, include those on the perfect crystal, but not any shared ones behind its element's energy."]}}